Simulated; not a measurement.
{"material": "amorphous Si₅₅La₂₆Zr₁₉ oxynitride with 35% N", "nominal_atomic_percent": {"La": 10.03, "N": 21.49, "O": 39.92, "Si": 21.22, "Zr": 7.33}, "how_its_cells_were_made": "The learned potential PET-MAD-S 1.6 cooled 6 melts of about 99 atoms (starting temperature 3700 to 4300 K) at 82 to 94 K/ps, with its pressure corrected to DFT's, to 45% of their starting temperature, and then to 300 K in a few ps. VASP, in r²SCAN+rVV10 without spin, then relaxed each glass's atoms and volume at 0 K. Springs kept the hot anions from pairing. So fast a quench leaves more disorder than a real glass has, and the composition may really crystallise or unmix.", "cell": "Number 3 of 6. One cell's values scatter about the glass's.", "atoms_in_the_cell": {"La": 10, "N": 20, "O": 39, "Si": 20, "Zr": 7}, "structure": {"method": "A learned potential's quench, last relaxed in r²SCAN+rVV10 by our DFT code.", "cubic_cell_side_angstrom": 10.994, "positions_angstrom": {"La": [[4.68, 9.87, 4.92], [8.43, 3.18, 0.35], [3.7, 4.29, 1.07], [7.75, 6.07, 3.07], [0.83, 10.86, 7.44], [1.06, 3.71, 5.59], [0.57, 0.93, 1.22], [9.67, 6.88, 10.7], [8.14, 6.76, 7.25], [4.31, 6.34, 4.42]], "N": [[6.5, 10.17, 9.77], [5.1, 5.51, 10.43], [7.36, 8.92, 6.65], [5.58, 0.32, 6.97], [2.82, 4.21, 9.53], [3.27, 0.11, 3.36], [6.79, 1.71, 1.33], [8.15, 3.63, 3.18], [10.83, 3.38, 0.59], [5.64, 3.05, 5.86], [9.65, 1.24, 2.93], [4.38, 8.83, 2.63], [9.05, 7.45, 4.77], [4.12, 8.57, 10.76], [3.61, 2.14, 7.83], [0.34, 2.53, 7.59], [4.89, 10.86, 0.84], [5.04, 4.52, 7.82], [4.53, 2.37, 10.62], [3.53, 6.57, 1.8]], "O": [[5.52, 4.67, 3.09], [7.82, 1.48, 6.97], [6.52, 8.23, 4.21], [8.01, 9.98, 2.29], [10.85, 3.7, 3.33], [2.08, 2.34, 2.11], [3.53, 7.88, 6.1], [10.27, 5.1, 6.95], [6.31, 5.76, 5.63], [1.38, 6.57, 6.95], [3.53, 6.68, 8.49], [1.36, 7.31, 3.41], [9.41, 3.43, 9.28], [7.73, 4.35, 7.23], [3.87, 10.72, 9.14], [10.13, 7.42, 8.29], [6.52, 1.04, 4.54], [3.02, 10.76, 6.63], [9.72, 2.72, 5.3], [1.49, 5.16, 1.91], [2.79, 2.42, 4.65], [2.3, 10.19, 1.01], [1.19, 7.52, 0.63], [9.07, 9.14, 10.74], [0.4, 5.55, 9.34], [0.46, 9.44, 5.79], [10.56, 9.76, 2.82], [7.45, 6.9, 9.57], [3.25, 4.53, 5.96], [9.4, 10.63, 8.43], [9.2, 0.66, 10.87], [2.0, 8.71, 8.35], [8.75, 10.1, 4.69], [6.17, 7.34, 1.07], [4.51, 2.21, 2.37], [0.42, 10.28, 10.05], [7.69, 5.43, 0.59], [9.98, 5.75, 1.86], [1.84, 1.84, 9.98]], "Si": [[6.41, 1.51, 6.1], [4.04, 0.48, 7.65], [2.67, 7.52, 7.42], [3.05, 1.74, 3.25], [3.66, 10.21, 2.0], [5.15, 1.55, 0.89], [4.9, 10.04, 10.27], [4.13, 3.44, 6.81], [0.0, 4.46, 1.87], [3.29, 2.55, 9.53], [6.52, 6.28, 10.77], [9.79, 10.36, 9.99], [7.87, 8.7, 5.02], [1.87, 6.78, 1.96], [0.09, 6.18, 7.87], [4.58, 7.81, 1.29], [9.21, 10.64, 3.2], [4.14, 5.27, 9.08], [9.5, 2.73, 3.69], [6.26, 4.48, 6.65]], "Zr": [[0.58, 3.47, 9.54], [9.33, 2.99, 7.32], [6.33, 2.81, 3.39], [7.36, 10.44, 7.89], [10.86, 8.41, 4.31], [2.1, 8.88, 10.42], [7.4, 10.77, 0.65]]}}, "density": {"method": "The volume that VASP's r²SCAN+rVV10 gave after the learned potential's quench.", "known_error": "It was 4% from the measured density (root mean square) in 45 oxide glasses and dense films.", "g_per_cm3": 4.37}, "thermal_conductivity": {"method": "Calculated by the harmonic theory of Allen and Feldman, in r²SCAN+rVV10 without spin, by our plane-wave PAW DFT code. That relaxed the cell's atoms again at its volume, to 0.003 eV/Å, and found its force constants by perturbation theory, at 500 eV and Γ. They were interpolated to 4×4×4 wavevectors, with the long-ranged forces of the Born charges. A mode's diffusivity sums its couplings to the others by the heat flux, and we gave that sum's delta function a Gaussian's standard deviation of 1.4 meV, which is four spacings of the lower half of the modes. The modes have Bose–Einstein statistics, and the structure is frozen at every temperature. Anharmonicity, the long free paths of sound waves, any electrons' heat and a film's interfaces are left out.", "known_error": "It usually reads low, and it failed its check on films. For about 55 bulk oxide glasses at room temperature, it gave a median 0.8 of the measured value, and 0.65 to 1.1 for eight in ten. About a quarter of those were measured as diffusivities, which we multiplied by our own heat capacities. For 19 oxide and nitride films the median was 0.8 too, but that range was 0.5 to 1.6, and it predicted the changes between one laboratory's films no better than assuming none. In–Zn and In–Ga–Zn oxides read 0.45 to 0.75, and no oxide of Hf or Zr could be checked. Other temperatures are nearly unchecked, and the cold values can be much lower still, as Si₃N₄'s was at 100 K.", "at_300_k_w_per_m_k": 0.654, "along_x_y_and_z_at_300_k_w_per_m_k": [0.659, 0.655, 0.648], "by_temperature_w_per_m_k": {"100 K": 0.334, "150 K": 0.455, "200 K": 0.542, "250 K": 0.606, "300 K": 0.654, "400 K": 0.718, "500 K": 0.756, "600 K": 0.781}}, "dielectric_response": {"method": "Perturbation theory in r²SCAN+rVV10 by our DFT code, on a shifted 2×2×2 mesh, with the ions' part from the harmonic modes at Γ. One soft mode can dominate that part in a cell.", "known_error": "These weren't themselves checked against measurements. In 356 oxide cells both constants were a median 2% above those of a method in VASP, whose static constant erred by about 25% against measured oxides. That one was 1.6 to 1.8 times too high for five of nine films with much La or Zr, and only 0.4 to 0.6 of the four highest measured constants, those of Nb₂O₅, SrTa₂O₆, LaLuO₃ and a bismuth borate.", "electronic_dielectric_constant": 3.9, "static_dielectric_constant": 14.4, "mean_born_charges_e": {"La": 4.12, "N": -2.62, "O": -2.19, "Si": 3.25, "Zr": 4.54}}, "run_times": ["r²SCAN+rVV10 relaxation, perturbation theory with a field and Allen–Feldman sums in our DFT code (96 atoms): 471 s on 16 vCPUs (AMD EPYC)."]}